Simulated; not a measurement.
{"molecule": "TaOBr2", "what": "How dibromooxotantalum ionises, takes up an electron and breaks into ions, in the gas", "formula": "Br2OTa", "about": "Each species is calculated as one molecule in vacuum, in its lowest form found. Molecules are chosen to fill series, and some have never been made.", "series": ["The ions of MOBr2, in the gas", "The ions of Ta(O)X2, in the gas", "The ions of TaOBrₙ, in the gas", "Ions by the loss of O from MOBr2, in the gas", "Ions by the loss of O from Ta(O)X2, in the gas", "Ions by the loss of O from TaOBrₙ, in the gas", "Ions by the loss of Br from MOBr2, in the gas", "Ions by the loss of X from Ta(O)X2, in the gas", "Ions by the loss of Br from TaOBrₙ, in the gas"], "method": {"program": "PySCF 2.15.1, with density fitting. Our own code converges most of its orbitals, by direct minimisation, moves the atoms, and does some of its sums in a faster order.", "structures": "Relaxed in ωB97X-D3(BJ) and def2-TZVP (def2-SVP on C and H past 12 atoms), with core potentials beyond Kr, and with diffuse s and p functions for an anion. Differences of its forces gave the harmonic vibrations. Hirshfeld's charges and spins rest on spherical, spin-restricted Hartree–Fock atoms in their ground configurations, with fractional fillings.", "search": "A neutral's shapes, conformers and spins were searched with the learned potential OrbMol-v2, and then with DFT. Each ion was relaxed in its likely spins, first in def2-SVP, from the neutral's structure, from forms that the potential proposed and, with up to 8 atoms, from stretched and bent ones. It's the lowest form that any start reached, even if its bonds changed. Other isomers weren't searched for, and may lie lower.", "energies": "Differences of single points on those structures, with all electrons and scalar relativity (X2C), in x2c-TZVPPall with diffuse s, p and d functions (on H, x2c-TZVPall with a diffuse s). Each electronic state is the lowest found in ωB97X-D3(BJ), and the other methods start from it. Open shells are unrestricted, and so is a singlet where that was found to lower it. The main method is ωB97M-V, whose VV10 term is added after convergence, and B2GP-PLYP is a double hybrid. Each species has the spin that is lowest in ωB97M-V, unless all three other functionals put another lower. PBE0, and r²SCAN more so, tend to spread a hole or an extra electron too widely, which makes such ions too stable. An anion counts only if it holds its electron, in ωB97M-V and at its own structure, since the energy of one that doesn't depends on the basis.", "CCSD(T)": "On BHandHLYP's determinant of the same state, in x2c-QZVPPall with diffuse s to f functions (on H, x2c-TZVPPall with diffuse s and p). The empty orbitals are cut to the natural ones with fillings over about 10⁻⁴, and MP2 adds the rest. The valence is correlated, with the outer core of groups 1 to 12 and the filled d shell of groups 13 and 14. It isn't extrapolated to a complete basis.", "shared_terms": "Every method's value includes the same spin–orbit shift, from two-component X2C with Boettger's screening, in a split-valence basis, with 30% exact and 70% non-collinear Slater exchange, whose spin part is scaled where a transition metal's spin would otherwise change. In tests that scaling itself lowered a state by up to 0.14 eV (2% of an ionisation energy), and which states had it isn't recorded. The shift can also miss much of a degenerate level's lowering, which matters most in small radicals of heavy metals. Adiabatic values and thresholds are for 0 K, with the same unscaled zero-point energies. Vertical ones have none. An affinity is positive where the anion lies below the neutral.", "neutrals_whose_search_was_refined_in_PBE0-D3(BJ)_in_dft": ["TaOBr2", "TaBr2"]}, "checks_against_measurements": ["On 24 measured vertical ionisation energies of transition metals' compounds (d⁰ and d¹⁰ halides and oxides, metallocenes and two carbonyls), ωB97M-V is off by a mean of 0.22 eV (2.3%), which passes the limit of 5% that was set beforehand, as do its trends. It had no case like this one, so this counts as unchecked.", "On 23 measured adiabatic ionisation energies of transition metals' compounds (small oxides, carbonyls, Cp compounds and three monofluorides), ωB97M-V is off by a mean of 0.22 eV (2.9%), which passes the limit of 5% that was set beforehand, as do its trends. It had no case like this one, so this counts as unchecked.", "On 36 measured adiabatic electron affinities of transition metals' compounds (mostly oxides and carbonyls, with only two halides), ωB97M-V is off by a mean of 0.20 eV (9.8%), which passes the limit of 12% that was set beforehand, as do its trends. It had no case like this one, so this counts as unchecked.", "On 14 measured vertical detachment energies (two thirds of them of metal halides' closed-shell anions), ωB97M-V is off by a mean of 0.13 eV (2.7%), but that is too few to judge. It gave no value for 1 more. Its mean signed error is -2.0%, and its largest is 0.22 eV. Its differences between related molecules are 17% off, and 5 of the 5 that are clearly not zero have the right sign. The other methods' mean errors are PBE0-D3(BJ) 11.1% on 14, r²SCAN-D4 15.0% on 14, B2GP-PLYP-D3(BJ) 5.4% on 14, CCSD(T) 1.2% on 14.", "On 16 measured thresholds of dissociative ionisation (of halomethanes, three hydrides and three carbonyls), ωB97M-V is off by a mean of 0.25 eV (2.1%), which passes the limit of 3% that was set beforehand, as do its trends. It had no case like this one, so this counts as unchecked.", "Vertical affinities and the other thresholds have no check of their own."], "check_of_the_search": "120 of these molecules, of up to 25 atoms, were drawn at random and calculated again from other starts, with twice the search. Of 63 main-group ones, 59 kept their ionisation energies and adiabatic affinity within 0.05 eV (about 0.5% of an ionisation energy), and in 1 a value changed by over 0.2 eV or only one search found the ion. Of 57 with a transition metal, 54 kept their ionisation energies and adiabatic affinity within 0.05 eV (about 0.5% of an ionisation energy), and in none a value changed by over 0.2 eV or only one search found the ion.", "check_in_a_second_code": "Psi4 1.11 repeated ωB97M-V's single points for 56 small molecules drawn at random, from its own first guess and with no search for the electronic state. Of 99 adiabatic ionisation energies and affinities, 88 agree within 0.02 eV (about 0.2% of an ionisation energy, or 1% of an affinity), and 9 differ by over 0.1 eV. In 8 of those Psi4's total energies are the higher, as they would be if it stopped in a higher state. The median difference is 0.3 meV. ", "doubts": ["Some of these results are doubtful; see the notes after them."], "ionisation": {"vertical_ionisation_energy": {"eV": {"ωB97M-V": 8.98, "PBE0-D3(BJ)": 8.93, "r²SCAN-D4": 8.93, "B2GP-PLYP-D3(BJ)": 8.79, "CCSD(T)": 8.87}, "agreement": "They agree on its sign, and span 0.19 eV (2% of ωB97M-V's).", "of_which_eV": {"spin–orbit": 0.01}}, "adiabatic_ionisation_energy": {"eV": {"ωB97M-V": 8.56, "PBE0-D3(BJ)": 8.44, "r²SCAN-D4": 8.44, "B2GP-PLYP-D3(BJ)": 8.36, "CCSD(T)": 8.49}, "agreement": "They agree on its sign, and span 0.20 eV (2% of ωB97M-V's).", "of_which_eV": {"zero-point": 0.02, "spin–orbit": -0.01}}, "the_ion's_relaxation_from_the_neutral's_structure_in_ωB97M-V_eV": -0.41, "the_orbital_that_is_emptied_in_ωB97M-V": {"percent_on": {"Ta 5d": 69, "Ta 6s": 26}, "rms_radius_Å": 1.4, "without_that_electron_it_is_a": "singlet"}}, "attachment": {"vertical_electron_affinity": {"eV": {"ωB97M-V": 1.93, "PBE0-D3(BJ)": 1.76, "r²SCAN-D4": 1.67, "B2GP-PLYP-D3(BJ)": 1.84, "CCSD(T)": 1.95}, "agreement": "They agree on its sign, and span 0.28 eV (15% of ωB97M-V's).", "of_which_eV": {"spin–orbit": 0.05}}, "adiabatic_electron_affinity": {"eV": {"ωB97M-V": 1.99, "PBE0-D3(BJ)": 1.85, "r²SCAN-D4": 1.83, "B2GP-PLYP-D3(BJ)": 1.92, "CCSD(T)": 2.04}, "agreement": "They agree on its sign, and span 0.21 eV (11% of ωB97M-V's).", "of_which_eV": {"zero-point": 0.01, "spin–orbit": 0.05}}, "anion's_vertical_detachment_energy": {"eV": {"ωB97M-V": 2.1, "PBE0-D3(BJ)": 1.95, "r²SCAN-D4": 1.92, "B2GP-PLYP-D3(BJ)": 1.98, "CCSD(T)": 2.09}, "agreement": "They agree on its sign, and span 0.18 eV (9% of ωB97M-V's).", "of_which_eV": {"spin–orbit": 0.06}}, "the_ion's_relaxation_from_the_neutral's_structure_in_ωB97M-V_eV": -0.05, "the_extra_electron's_orbital_in_the_relaxed_anion_in_ωB97M-V": {"percent_on": {"Ta 5d": 63, "Ta 6s": 34}, "rms_radius_Å": 1.7, "note": "One of the two states is a broken-symmetry singlet, which can make this orbital too local.", "without_that_electron_it_is_a": "doublet"}}, "breaking": {"a_threshold_is": "The least energy that an electron has to bring, for two parts at rest in their lowest forms. An ion can appear later than that, since no barrier or rate of breaking is calculated, and attachment happens only at the molecule's resonances, which aren't calculated either. A negative threshold means that the step gives out energy. To break a bond into neutrals or an ion pair, an electron usually has to excite the molecule first, which can take several eV more than the energy given. Only the breaks that are listed were calculated, and another, such as one within a ligand or the loss of H2 or HX, may need less.", "breaks": [{"parts": [{"species": "TaBr2", "name": "tantalum dibromide", "spins": {"TaBr2": "quartet", "TaBr2⁺": "triplet", "TaBr2⁻": "triplet"}, "in_ωB97M-V_eV": {"adiabatic ionisation energy": 7.58, "adiabatic electron affinity": 1.89}}, {"species": "O", "name": "oxygen atom", "spins": {"O": "triplet", "O⁺": "quartet", "O⁻": "doublet"}, "in_ωB97M-V_eV": {"adiabatic ionisation energy": 13.79, "adiabatic electron affinity": 1.47}}], "thresholds": [{"bond dissociation energy at 0 K": "TaOBr2 → TaBr2 + O", "eV": {"ωB97M-V": 8.06, "PBE0-D3(BJ)": 7.92, "r²SCAN-D4": 8.26, "B2GP-PLYP-D3(BJ)": 8.3, "CCSD(T)": 8.16}, "agreement": "They agree on its sign, and span 0.38 eV (5% of ωB97M-V's).", "of_which_eV": {"zero-point": -0.08, "spin–orbit": 0.03}}, {"dissociative ionisation": "e⁻ + TaOBr2 → TaBr2⁺ + O + 2 e⁻", "eV": {"ωB97M-V": 15.64, "PBE0-D3(BJ)": 15.5, "r²SCAN-D4": 15.77, "B2GP-PLYP-D3(BJ)": 15.8, "CCSD(T)": 15.82}, "agreement": "They agree on its sign, and span 0.32 eV (2% of ωB97M-V's).", "of_which_eV": {"zero-point": -0.08, "spin–orbit": -0.09}, "dissociation_energy_of_TaOBr2⁺_into_these_in_ωB97M-V_eV": 7.08}, {"dissociative ionisation": "e⁻ + TaOBr2 → TaBr2 + O⁺ + 2 e⁻", "eV": {"ωB97M-V": 21.85, "PBE0-D3(BJ)": 21.75, "r²SCAN-D4": 21.95, "B2GP-PLYP-D3(BJ)": 21.94, "CCSD(T)": 21.66}, "agreement": "They agree on its sign, and span 0.29 eV (1% of ωB97M-V's).", "of_which_eV": {"zero-point": -0.08, "spin–orbit": 0.03}, "dissociation_energy_of_TaOBr2⁺_into_these_in_ωB97M-V_eV": 13.28}, {"dissociative attachment": "e⁻ + TaOBr2 → TaBr2⁻ + O", "eV": {"ωB97M-V": 6.17, "PBE0-D3(BJ)": 6.4, "r²SCAN-D4": 6.87, "B2GP-PLYP-D3(BJ)": 6.57, "CCSD(T)": 6.38}, "agreement": "They agree on its sign, and span 0.70 eV (11% of ωB97M-V's).", "of_which_eV": {"zero-point": -0.09, "spin–orbit": -0.18}, "dissociation_energy_of_TaOBr2⁻_into_these_in_ωB97M-V_eV": 8.17}, {"dissociative attachment": "e⁻ + TaOBr2 → TaBr2 + O⁻", "eV": {"ωB97M-V": 6.59, "PBE0-D3(BJ)": 6.55, "r²SCAN-D4": 6.77, "B2GP-PLYP-D3(BJ)": 6.92, "CCSD(T)": 6.77}, "agreement": "They agree on its sign, and span 0.37 eV (6% of ωB97M-V's).", "of_which_eV": {"zero-point": -0.08, "spin–orbit": 0.03}, "dissociation_energy_of_TaOBr2⁻_into_these_in_ωB97M-V_eV": 8.58}, {"ion pair": "e⁻ + TaOBr2 → TaBr2⁺ + O⁻ + e⁻", "eV": {"ωB97M-V": 14.17, "PBE0-D3(BJ)": 14.13, "r²SCAN-D4": 14.28, "B2GP-PLYP-D3(BJ)": 14.42, "CCSD(T)": 14.42}, "agreement": "They agree on its sign, and span 0.29 eV (2% of ωB97M-V's).", "of_which_eV": {"zero-point": -0.08, "spin–orbit": -0.09}}]}, {"parts": [{"species": "TaOBr", "name": "bromooxotantalum", "spins": {"TaOBr": "triplet", "TaOBr⁺": "doublet", "TaOBr⁻": "doublet"}, "in_ωB97M-V_eV": {"adiabatic ionisation energy": 7.86, "adiabatic electron affinity": 1.96}}, {"species": "Br", "name": "bromine atom", "spins": {"Br": "doublet", "Br⁺": "triplet", "Br⁻": "singlet"}, "in_ωB97M-V_eV": {"adiabatic ionisation energy": 11.71, "adiabatic electron affinity": 3.23}}], "thresholds": [{"bond dissociation energy at 0 K": "TaOBr2 → TaOBr + Br", "eV": {"ωB97M-V": 4.53, "PBE0-D3(BJ)": 4.54, "r²SCAN-D4": 4.65, "B2GP-PLYP-D3(BJ)": 4.67, "CCSD(T)": 4.59}, "agreement": "They agree on its sign, and span 0.14 eV (3% of ωB97M-V's).", "of_which_eV": {"zero-point": -0.03, "spin–orbit": -0.23}}, {"dissociative ionisation": "e⁻ + TaOBr2 → TaOBr⁺ + Br + 2 e⁻", "eV": {"ωB97M-V": 12.39, "PBE0-D3(BJ)": 12.39, "r²SCAN-D4": 12.48, "B2GP-PLYP-D3(BJ)": 12.39, "CCSD(T)": 12.38}, "agreement": "They agree on its sign, and span 0.10 eV (1% of ωB97M-V's).", "of_which_eV": {"zero-point": -0.02, "spin–orbit": -0.15}, "dissociation_energy_of_TaOBr2⁺_into_these_in_ωB97M-V_eV": 3.82}, {"dissociative ionisation": "e⁻ + TaOBr2 → TaOBr + Br⁺ + 2 e⁻", "eV": {"ωB97M-V": 16.24, "PBE0-D3(BJ)": 16.29, "r²SCAN-D4": 16.47, "B2GP-PLYP-D3(BJ)": 16.34, "CCSD(T)": 16.27}, "agreement": "They agree on its sign, and span 0.23 eV (1% of ωB97M-V's).", "of_which_eV": {"zero-point": -0.03, "spin–orbit": -0.28}, "dissociation_energy_of_TaOBr2⁺_into_these_in_ωB97M-V_eV": 7.67}, {"dissociative attachment": "e⁻ + TaOBr2 → TaOBr⁻ + Br", "eV": {"ωB97M-V": 2.57, "PBE0-D3(BJ)": 2.8, "r²SCAN-D4": 2.88, "B2GP-PLYP-D3(BJ)": 2.81, "CCSD(T)": 2.58}, "agreement": "They agree on its sign, and span 0.31 eV (12% of ωB97M-V's).", "of_which_eV": {"zero-point": -0.04, "spin–orbit": -0.32}, "dissociation_energy_of_TaOBr2⁻_into_these_in_ωB97M-V_eV": 4.56}, {"dissociative attachment": "e⁻ + TaOBr2 → TaOBr + Br⁻", "eV": {"ωB97M-V": 1.3, "PBE0-D3(BJ)": 1.28, "r²SCAN-D4": 1.33, "B2GP-PLYP-D3(BJ)": 1.43, "CCSD(T)": 1.33}, "agreement": "They agree on its sign, and span 0.15 eV (12% of ωB97M-V's).", "of_which_eV": {"zero-point": -0.03, "spin–orbit": -0.08}, "dissociation_energy_of_TaOBr2⁻_into_these_in_ωB97M-V_eV": 3.29}, {"ion pair": "e⁻ + TaOBr2 → TaOBr⁺ + Br⁻ + e⁻", "eV": {"ωB97M-V": 9.16, "PBE0-D3(BJ)": 9.13, "r²SCAN-D4": 9.15, "B2GP-PLYP-D3(BJ)": 9.16, "CCSD(T)": 9.12}, "agreement": "They agree on its sign, and span 0.04 eV (0% of ωB97M-V's).", "of_which_eV": {"zero-point": -0.02, "spin–orbit": 0.0}}]}], "notes": ["In ωB97M-V the lowest dissociative ionisation here is e⁻ + TaOBr2 → TaOBr⁺ + Br + 2 e⁻, at 12.39 eV. It's the lowest in the other methods too.", "In ωB97M-V the lowest dissociative attachment here is e⁻ + TaOBr2 → TaOBr + Br⁻, at 1.30 eV. It's the lowest in the other methods too."]}, "structures": [{"species": "TaOBr2", "spin": "doublet", "⟨S²⟩_in_ωB97M-V": 0.75, "in_ωB97X-D3(BJ)": {"parts": [{"part": "Ta", "count": 1, "Hirshfeld_charge_e": 0.62, "Hirshfeld_spin": 0.98}, {"part": "O", "count": 1, "distances_Å": {"Ta–O": 1.699}, "Hirshfeld_charge_e": -0.37, "Hirshfeld_spin": -0.01}, {"part": "Br", "count": 2, "distances_Å": {"Ta–Br": 2.437}, "Hirshfeld_charge_e": -0.13, "Hirshfeld_spin": 0.01}], "angles_degrees": {"Br–Ta–Br": [131], "Br–Ta–O": [114]}, "zero_point_energy_eV": 0.119, "harmonic_wavenumbers_cm⁻¹": "43 67 191 255 320 1042", "atoms_Å": "Ta 0.000 0.000 0.000; O 0.692 -1.001 -1.186; Br 0.242 2.387 -0.429; Br -1.062 -1.197 1.838"}}, {"species": "TaOBr2⁺", "spin": "singlet", "spins_relaxed": ["singlet", "triplet"], "starts_relaxed": {"by the learned potential": 24, "by DFT": 9}, "in_ωB97X-D3(BJ)": {"parts": [{"part": "Ta", "count": 1, "Hirshfeld_charge_e": 1.05}, {"part": "O", "count": 1, "distances_Å": {"Ta–O": 1.673}, "Hirshfeld_charge_e": -0.25}, {"part": "Br", "count": 2, "distances_Å": {"Ta–Br": 2.356}, "Hirshfeld_charge_e": 0.1}], "angles_degrees": {"Br–Ta–Br": [109], "Br–Ta–O": [106]}, "zero_point_energy_eV": 0.137, "harmonic_wavenumbers_cm⁻¹": "77 166 220 315 342 1096", "atoms_Å": "Ta 0.000 0.000 0.000; O -0.056 -0.895 -1.412; Br -0.615 2.199 -0.583; Br -1.637 -0.913 1.428"}}, {"species": "TaOBr2⁻", "spin": "singlet", "⟨S²⟩_in_ωB97M-V": 0.11, "spins_relaxed": ["singlet", "triplet"], "electronic_energies_of_other_low_spins_over_this_one_eV": {"triplet": {"ωB97M-V": 0.16, "PBE0-D3(BJ)": 0.03, "r²SCAN-D4": 0.09, "B2GP-PLYP-D3(BJ)": 0.23}}, "starts_relaxed": {"by the learned potential": 40, "by DFT": 16}, "in_ωB97X-D3(BJ)": {"parts": [{"part": "Ta", "count": 1, "Hirshfeld_charge_e": 0.09, "Hirshfeld_spin": 0.0}, {"part": "O", "count": 1, "distances_Å": {"Ta–O": 1.719}, "Hirshfeld_charge_e": -0.47, "Hirshfeld_spin": 0.0}, {"part": "Br", "count": 2, "distances_Å": {"Ta–Br": 2.501}, "Hirshfeld_charge_e": -0.31, "Hirshfeld_spin": 0.0}], "angles_degrees": {"Br–Ta–Br": [136], "Br–Ta–O": [112]}, "zero_point_energy_eV": 0.111, "harmonic_wavenumbers_cm⁻¹": "56 83 180 205 274 987", "atoms_Å": "Ta 0.000 0.000 0.000; O 0.768 -1.012 -1.158; Br 0.270 2.425 -0.546; Br -1.108 -1.316 1.815"}}], "notes_on_the_results": {"doubts": ["CCSD(T) is unsure, since its triples move it by 0.63 eV for e⁻ + TaOBr2 → TaBr2 + O⁺ + 2 e⁻.", "The spin–orbit shift, which is only rough for a transition metal's ions, is 0.32 eV for e⁻ + TaOBr2 → TaOBr⁻ + Br.", "The doublet of TaBr2 lies too close to its quartet to be sure of its spin.", "The methods disagree on the spin of TaBr2⁻: the singlet is lower in r²SCAN-D4, by up to 0.07 eV. The relaxed TaBr2⁻ is taken as the triplet in every method.", "The methods disagree on the spin of TaOBr: the singlet is lower in ωB97M-V, by up to 0.04 eV. The relaxed TaOBr is taken as the triplet in every method."]}, "run_times": ["ωB97X-D3(BJ) relaxations of a neutral species, with its vibrations, and its single points in four functionals and with spin–orbit coupling, and its ions at that structure, its Hartree–Fock orbitals and its dipole in small fields, in PySCF (4 atoms): 611 s on 8 vCPUs (Intel Xeon).", "CCSD(T) in a quadruple-zeta basis, in PySCF, 6 runs (4 atoms): 143 to 926 s each on 16 vCPUs (AMD EPYC, Intel Xeon).", "search over the ions' shapes, conformers and spins, with the learned potential OrbMol-v2, 3 runs (3 to 4 atoms): 18 to 29 s each on 4 vCPUs (AMD EPYC).", "ωB97X-D3(BJ) relaxations of a cation, with its vibrations, and its single points in four functionals and with spin–orbit coupling, in PySCF (4 atoms): 653 s on 8 vCPUs (AMD EPYC).", "ωB97X-D3(BJ) relaxations of an anion, with its vibrations, and its single points in four functionals and with spin–orbit coupling, in PySCF (4 atoms): 834 s on 8 vCPUs (AMD EPYC).", "ωB97X-D3(BJ) relaxations of a neutral species, with its vibrations, and its single points in four functionals and with spin–orbit coupling, and its ions at that structure, its Hartree–Fock orbitals and its dipole in small fields, in PySCF, 4 runs (1 to 3 atoms): 18 to 1,538 s each on 4 vCPUs (AMD EPYC).", "CCSD(T) in a quadruple-zeta basis, in PySCF, 9 runs (3 atoms): 153 to 780 s each on 8 vCPUs (AMD EPYC).", "ωB97X-D3(BJ) relaxations of a cation, with its vibrations, and its single points in four functionals and with spin–orbit coupling, in PySCF, 4 runs (1 to 3 atoms): 7 to 1,258 s each on 4 vCPUs (AMD EPYC).", "ωB97X-D3(BJ) relaxations of an anion, with its vibrations, and its single points in four functionals and with spin–orbit coupling, in PySCF, 4 runs (1 to 3 atoms): 10 to 1,703 s each on 4 vCPUs (AMD EPYC).", "CCSD(T) in a quadruple-zeta basis, in PySCF, 6 runs (1 atoms): 5 to 16 s each on 4 vCPUs (AMD EPYC).", "search over shapes, conformers and spins, with the learned potential OrbMol-v2 (3 atoms): 13 s on 4 vCPUs (AMD EPYC).", "a repeat of two charges' ωB97M-V single points, for the orbital between them, in PySCF (4 atoms): 55 s on 8 vCPUs (Intel Xeon)."]}